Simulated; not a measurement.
{"formula": "Gd2VO4(PO4)", "space_group": "I-4m2", "property": "magnetic ground state among collinear orders", "method": {"name": "r²SCAN", "program": "dft", "known_error": "On compounds whose moments are Gd's in our tests, it told rightly whether a magnet has a net moment or is an antiferromagnet in 74 of 88, and gave a net moment to 14 of the 68 antiferromagnets. Its competing phases and elements may have used any of our builds. Put on one zero, their energies agreed within 0.13 meV per atom in nine of ten, but about one magnetic run in fifty ended in another state."}, "notes": ["The moments are spins alone, and a site's is that within a sphere whose radius is about 0.4 of its atom's shortest bond.", "A label such as Gd1 counts that element's sites, in the structure's order.", "In a wide-gap oxide of Ti, V, Nb, Ta, Mo or W, the gap in r²SCAN is typically 0 to 15% below the measured edge of absorption, by our tests."], "caution": "Some of these results are doubtful; see the notes after them.", "values": {"magnetic_order": "ferrimagnetic", "kind_of_order_is_decided_in_this_method": false, "net_moment_μB_per_formula_unit": 0.0, "site_moments_μB": {"Gd1": 6.9, "Gd2": -6.86}, "list_of_orders": [{"order": "the ground state's order (spins opposed in all of the Gd1–Gd2 pairs at 3.88 Å, none of the Gd1–Gd1 pairs at 5.91 Å and none of the Gd2–Gd2 pairs at 5.91 Å)", "energy_meV_per_magnetic_atom": -1.3}, {"order": "spins opposed in 3/4 of the Gd1–Gd2 pairs at 3.88 Å, half of the Gd1–Gd1 pairs at 5.91 Å and half of the Gd2–Gd2 pairs at 5.91 Å", "energy_meV_per_magnetic_atom": -1.0}, {"order": "spins opposed in half of the Gd1–Gd2 pairs at 3.88 Å, half of the Gd1–Gd1 pairs at 5.91 Å and half of the Gd2–Gd2 pairs at 5.91 Å", "energy_meV_per_magnetic_atom": -0.7}, {"order": "parallel spins", "energy_meV_per_magnetic_atom": 0}]}, "structure": {"cell": {"a": 7.114, "c": 6.219}, "sites": [["Gd", "2a", 0, 0, 0], ["Gd", "2c", 0, 0.5, 0.25], ["V", "2b", 0, 0, 0.5], ["P", "2d", 0, 0.5, 0.75], ["O", "8i", 0.183, 0, 0.6762], ["O", "8i", 0.329, 0, 0.096]], "relaxed_in": "r²SCAN", "starting_structure": "a calculated one, made by putting other elements into a structure from the Materials Project or the Crystallography Open Database and relaxing it with the learned potential PET-OMat"}, "ground_state": {"method": "r²SCAN", "program": "dft", "energy_above_hull_meV_per_atom": 6}, "notes_on_the_results": {"notes": ["By their coarse meshes of k-points, the list's energies can be several meV off.", "The magnetic order is undecided, since the lowest states are too close to rank with confidence. One of them has a net moment of 7.0 μB per formula unit, and the values are for another. Its opposed Gd moments are equal, as in an antiferromagnet, and it counts as ferrimagnetic only because no symmetry relates their sites. Spins are opposed in all of the Gd1–Gd2 pairs at 3.88 Å.", "This is the lowest state found from seven collinear starts. The list's distances and energies, per Gd, are from rougher runs with fewer k-points, on the structure relaxed from parallel spins. With the full k-points, and relaxed only where that promised a gain, this state lies 1.3 meV per Gd below parallel spins. Relaxing this order promised next to no gain, so its structure is the one to which the parallel start relaxed. In the rougher runs, an opposed order at −0.6 meV per Gd has a gap in r²SCAN that is 0.06 eV wider than parallel spins'. The list leaves out further states, from −0.6 up."]}}